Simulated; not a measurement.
{"property": "adsorption energy", "adsorbate": "COS", "adsorbate_name": "carbonyl sulfide", "adsorbate_formula": "COS", "surface": "bare monoclinic HfO₂(-111)", "series": ["Adsorption of COS on bare oxides, changing the oxide", "Adsorption of COS on monoclinic HfO₂(-111), changing how the surface is ended"], "definition": "The energy of the slab with one adsorbate, less those of the relaxed clean slab and the free adsorbate, so that a negative one means binding. It has no zero-point, thermal or spin–orbit term.", "method": "Plane-wave PAW DFT, with a dipole correction and Gaussian smearing of 0.01 eV, extrapolated to none. r²SCAN+rVV10 relaxed the slabs at a cutoff of 570 eV with the Γ point. rev-vdW-DF2, RPBE-D3, HSE06-D3 and ωB97M-V are self-consistent single points on those structures, at 510 eV (570 for ωB97M-V). D3 is the dftd3 library's, with zero damping for RPBE and Becke–Johnson damping for HSE06. The free adsorbate is in a box, at Γ. The DFT code's cutoffs are the middle of a smooth edge, and its single points have its search for lower electronic states. The slab's runs have no spin, and that with the adsorbate was tested for a magnetic state.", "slab": "The slab was cut from the bulk crystal, with 3 trilayers, of which the lowest is held. Its back is bare and relaxed. Its cell has 72 O and 36 Hf, and one adsorbate on one side, which is 0.76 per nm².", "search": "The learned potential PET-MAD with D3 proposed poses from 80 starts and 24 further moves. DFT took a few steps in 9 trials, and went on to relax 3. The search was for the whole molecule, and didn't look for its reactions, whose products may lie much lower. Starts were put in contact, so a barrier may lie between the gas and a structure here.", "known_errors": "Against 25 measured energies of small molecules on bare MgO, TiO₂ and ZnO, r²SCAN+rVV10 passed our check. It missed them by 0.12 eV on average (20% of their mean), always binding too strongly, and changes between like cases by 0.08 eV (23%). The other methods' errors in the energies were 9% in rev-vdW-DF2, 17% in RPBE-D3, 24% in HSE06-D3 and 19% in ωB97M-V. None of those adsorbates had S, so this case counts as unchecked. In 76 adsorptions of molecules on silicon and, less often, its oxide and nitride, mostly weak ones, the mean differences from our values corrected to CCSD(T) were 8% (0.05 eV) for r²SCAN+rVV10, 10% for rev-vdW-DF2, 12% for ωB97M-V, 15% for RPBE-D3 and 17% for HSE06-D3. In 70 random cases, two searches that were at least as thorough as this one differed by over 0.05 eV in five (by up to 1.2 eV, or about 50%), and in a sixth only one of them found a minimum with the molecule whole. So a lower structure is missed in a few per cent or more. In 25 cases, 1.3 to 2 times the area moved the energy by 0.02 eV on average (1%), and 0.19 at most. In 27 cases on nine crystalline faces, a slab half as thick again moved it by 0.01 eV on average (1%) and 0.08 at most, but on rutile TiO₂(110) the thickness moved it by up to 0.3 eV (12%).", "adsorption_energy_eV": {"r²SCAN+rVV10": -1.44, "rev-vdW-DF2": -1.11, "RPBE-D3": -0.65, "HSE06-D3": -1.58, "ωB97M-V": -1.54}, "agreement": "The 5 functionals agree on the sign. They span 0.93 eV, or 65% of r²SCAN+rVV10's value.", "log10_of_the_desorption_rate_per_s": {"about": "Only an estimate, which takes the binding energy for the barrier. Its prefactor of 1e16 per second is assumed, and could be off by two or three powers of ten. Each 0.1 eV of error in the energy is about another, and r²SCAN+rVV10 mostly binds too strongly, so the true rate is probably higher, and may lie outside the range. A reaction may come first.", "150 °C": {"r²SCAN+rVV10": -1, "range_over_the_functionals": [-3, 8]}, "300 °C": {"r²SCAN+rVV10": 3, "range_over_the_functionals": [2, 10]}}, "in_r²SCAN+rVV10": {"geometry": {"about": "A bond here is a distance within 0.4 Å of the sum of two covalent radii, or 0.3 Å with H.", "binding": "Its O is bonded to 1 Hf of the surface; its C is bonded to 1 Hf and 1 O of the surface; its S is bonded to 1 Hf of the surface.", "bonds_to_the_surface": {"adsorbate O (which had bonds to 1 C) to surface Hf (which had bonds to 6 O)": {"ang": [2.2], "bond_index_ICOBI": [0.45]}, "adsorbate C (which had bonds to 1 O and 1 S) to surface O (which had bonds to 2 Hf)": {"ang": [1.33], "bond_index_ICOBI": [1.11]}, "adsorbate S (which had bonds to 1 C) to surface Hf (which had bonds to 6 O)": {"ang": [2.72], "bond_index_ICOBI": [0.51]}, "adsorbate C (which had bonds to 1 O and 1 S) to surface Hf (which had bonds to 6 O)": {"ang": [2.67], "bond_index_ICOBI": [0.07]}}, "height_of_its_lowest_O_over_the_outermost_O_ang": 0.62, "its_most_changed_bonds_free_and_adsorbed_ang": {"S–C": [[1.557, 1.706]], "C–O": [[1.158, 1.263]]}, "angles_free_and_adsorbed_deg": {"at its bonded C": [[180.0], [126.5]]}, "largest_move_in_the_slab_but_for_H_ang": {"O": 0.44}, "shortest_distance_to_its_periodic_images_ang": 9.52}, "parts_of_the_energy_eV": {"straining_the_slab": 1.9, "straining_the_adsorbate": 2.4, "joining_the_two_in_those_shapes": -5.74}, "rVV10's_term_within_the_whole_eV": -0.33, "bader_charges_e": {"net_on_the_adsorbate's_atoms": -0.14, "at_its_closest_bonds_before_and_after": {"adsorbate O (which had bonds to 1 C)": [-1.13, -1.27], "surface O (which had bonds to 2 Hf)": [-1.25, -1.28], "adsorbate S (which had bonds to 1 C)": [0.56, -0.15], "adsorbate C (which had bonds to 1 O and 1 S)": [0.57, 1.29]}}, "dipole_of_the_free_adsorbate_debye": 0.8, "shift_of_the_vacuum_level_on_adsorption_eV": 0.39, "vibrations": {"about": "Harmonic and unscaled. The slab is fixed but for atoms bonded to the adsorbate (unless 6.5 or more times as heavy as their partner), so some modes are partly the slab's. The zero-point change is with all of it fixed. The adsorbed list has only modes with over 12% of their kinetic energy on the adsorbate. Modes against the surface are rough, and those under 100 cm⁻¹ aren't listed.", "free_per_cm": [2116, 891, 528, 527], "adsorbed_per_cm": [1443, 1181, 852, 716, 592, 519, 322, 314, 226, 204, 175, 166, 157, 142, 118], "change_of_zero_point_energy_on_adsorption_eV": 0.07}, "other_relaxed_structures": [{"binding": "Its O is bonded to 1 Hf of the surface; its C is bonded to 1 Hf and 1 O of the surface; its S is bonded to 1 Hf of the surface.", "closest_bonds": ["adsorbate O (which had bonds to 1 C) to surface Hf (which had bonds to 6 O), 2.25 Å", "adsorbate C (which had bonds to 1 O and 1 S) to surface O (which had bonds to 2 Hf), 1.32 Å"], "energy_from_the_same_zero_eV": -1.39}, {"binding": "Its O is bonded to 1 Hf of the surface; its C is bonded to 1 O of the surface; its S is bonded to 2 Hf of the surface.", "closest_bonds": ["adsorbate O (which had bonds to 1 C) to surface Hf (which had bonds to 6 O), 2.30 Å", "adsorbate C (which had bonds to 1 O and 1 S) to surface O (which had bonds to 3 Hf), 1.35 Å"], "energy_from_the_same_zero_eV": -1.22}], "structure": {"about": "In Å, from the slab's nearest atom, with z along the outward normal.", "cell_ang": [[11.87, 0.0, 0.0], [-4.945, 11.033, 0.0], [0.0, 0.0, 26.0]], "adsorbate": ["O 1.11 1.86 0.60", "C 0.11 1.10 0.74", "S -1.31 1.44 1.62"], "nearest_atoms_of_the_slab": ["O 0.00 0.00 0.00", "Hf 1.38 2.85 -1.35", "O -0.64 2.30 -1.38", "Hf -1.94 0.77 -0.93", "O 3.41 2.50 -0.71", "O 1.83 0.90 -2.01", "O -2.99 2.64 -0.55", "Hf 0.93 -1.06 -1.63", "O 0.27 4.64 -1.04", "O 2.69 -1.10 -0.52", "Hf 3.88 0.47 -1.21", "O -0.89 -0.24 -2.44", "O -2.99 -1.16 -0.57"]}}, "orbital_levels_from_the_vacuum_eV": {"about": "A thin slab's edges differ from a thick crystal's, and may be those of either face. An empty level within 1.2 eV of the vacuum is left out.", "r²SCAN+rVV10": {"clean_slab_over_the_whole_zone": {"highest_filled": -6.84, "lowest_empty": -2.36}, "free_adsorbate": {"highest_filled": -7.72, "lowest_empty": -1.66}, "clean_slab_on_the_mesh": {"highest_filled": -6.86, "lowest_empty": -2.3}, "with_the_adsorbate_on_the_mesh": {"highest_filled": -6.39, "lowest_empty": -2.73, "shares_of_those_on_the_adsorbate": [0.84, 0.14]}}, "HSE06": {"clean_slab_over_the_whole_zone": {"highest_filled": -7.52, "lowest_empty": -1.91}, "free_adsorbate": {"highest_filled": -8.29, "lowest_empty": -1.34}, "with_the_adsorbate_on_the_mesh": {"highest_filled": -6.92, "lowest_empty": -2.31, "shares_of_those_on_the_adsorbate": [0.86, 0.2]}}}, "runs_below": "They are those on the slab with its adsorbate, and any that ran out of memory. The references' had like inputs, and are left out with their warnings. The first steps were stopped after six on purpose, which the DFT code can call a failure.", "run_times": ["search for poses with the learned potential PET-MAD-S 1.6.0 and D3 (111 atoms): 698 s on 16 vCPUs (AMD EPYC).", "r²SCAN+rVV10 first steps from several poses in the DFT code, 3 runs (111 atoms): 179 to 1,167 s each on 8 vCPUs (AMD EPYC, Intel Xeon).", "r²SCAN+rVV10 forces at displaced structures, for vibrations, in the DFT code (111 atoms): 1,093 s on 8 vCPUs (AMD EPYC).", "r²SCAN+rVV10 single point, 3 runs (111 atoms): 358 to 398 s each on 8 vCPUs (AMD EPYC, Intel Xeon).", "rev-vdW-DF2 and RPBE single points (111 atoms): 91 s on 8 vCPUs (AMD EPYC).", "HSE06 single point (111 atoms): 1,352 s on 8 vCPUs (Intel Xeon).", "ωB97M-V single point (111 atoms): 2,104 s on 8 vCPUs (AMD EPYC)."]}